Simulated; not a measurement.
{"formula": "Y2TeSe2", "space_group": "Immm", "property": "point defect", "of": {"defect": "Br on Se's site"}, "method": {"name": "r²SCAN+rVV10 supercell at one k-point, searched from several starting structures in PBEsol, corrected for its size, and set against HSE06's band edges", "program": "VASP 6.6.1, with our DFT code for the band edges and the permittivity, and pydefect 0.10.1 for the correction"}, "notes": ["Charges from +1 to −1 were calculated, in a supercell of 50 atoms whose images lie 12.0 Å apart. There, at one mean-value k-point, away from Γ, VASP relaxed ten defect structures with PBEsol, and then, with r²SCAN+rVV10, the best at each charge that the defect held. A relaxation stops, often at its first step in the second functional, once it is predicted to gain under 4 meV more in the first or 8 meV in the second, and that gain is counted. One that runs out of steps may have up to 50 meV left. The size correction (after Kumagai and Oba) uses a static permittivity of 11.9 to 16.4 by axis.", "Only the nearest neighbours are listed, so longer bonds may be left out.", "The remaining notes are on the crystal's structure and ground state.", "The gap in r²SCAN+rVV10 is typically 20 to 30% too narrow, by our tests.", "With spin–orbit coupling a gap in r²SCAN+rVV10 is usually too narrow, so it needn't be nearer the real one than the gap without."], "caution": "Some of these results are doubtful; see the notes after them.", "structure": {"cell": {"a": 4.225, "b": 5.631, "c": 13.301}, "sites": [["Y", "4i", 0, 0, 0.1658], ["Te", "2b", 0, 0.5, 0.5], ["Se", "4j", 0.5, 0, 0.3096]], "relaxed_in": "r²SCAN+rVV10", "starting_structure": "a calculated one, made by putting other elements into a structure from the Materials Project or the Crystallography Open Database and relaxing it with the learned potential PET-OMat"}, "values": {"host_band_gap_eV": 2.14, "stable_charges": [1, 0], "transition_levels": [{"charges": "+1/0", "above_valence_band_eV": 2.11, "below_conduction_band_eV": 0.03, "kind": "shallow donor"}], "formation_energy_with_fermi_level_at_valence_band_top_eV": {"+1": -1.32, "0": 0.79}, "formation_energy_with_fermi_level_in_mid_gap_eV": -0.25, "growth_for_these_energies": {"favours_the_defect": "most", "chemical_potentials_from_elements_at_0_K_eV": {"Br": -2.2, "Se": -2.32}, "in_equilibrium_with": ["the phases into which the crystal would decompose, in its place", "solid Y₂Se₃ from the Materials Project", "solid Y₃Se₄ (structure by analogy)", "solid YSeBr from Alexandria"]}}, "ground_state": {"method": "r²SCAN+rVV10", "program": "our DFT code", "energy_above_hull_meV_per_atom": 14, "magnetic_order": "none"}, "notes_on_the_results": {"notes": ["Aligned by the mean electrostatic potential, HSE06's valence-band top lies 0.25 eV below r²SCAN+rVV10's, and its conduction-band bottom 0.15 eV above r²SCAN+rVV10's, whose gap is 1.74 eV with the supercell's settings. These values leave out spin–orbit coupling, which narrows the ground state's gap by 0.15 eV. Unless it is said below, a deep level stays put while those edges move, so its depth changes by that edge's shift.", "The level (+1/0) is shallow: no deeper state of its electron was found by a search that began in PBEsol, and a hydrogen-like model with a calculated band mass of 0.4 free-electron masses binds it by roughly 0.027 eV.", "At a charge of +1, it has 4 Y at 3.00 Å, where Se had 4 Y at 2.84 Å.", "These energies put the crystal 14 meV per atom above its competing phases of other formulas, which is within the functional's error, so it is taken as level with them, which narrows the chemical potentials' range or fixes them.", "At a charge of −1 the extra electrons spread widely from each of the search's usual starting structures that settled in PBEsol, whose conduction band lies too low. So four distorted starting structures were relaxed again at a k-point where that band lies 0.27 eV higher. None gave a settled structure with those electrons localised in the gap. A DX centre isn't ruled out.", "Br₂ is taken as no richer than at 1000 K and 1 bar, and all else is at 0 K. With the Fermi level less than 1.32 eV above the valence-band top its energy is below zero, so it would form until it had pushed the Fermi level back."], "on_the_method": {"known_error": "Twenty donors' levels were 0.15 eV from measured ones on average, but the seven deeper than 0.1 eV were 0.4 off and the worst 1.4; formation energies were 0.5 eV off for Schottky and Frenkel pairs, nearly all in halides, and a like calculation of neutral oxygen vacancies was 0.8 eV off."}}, "run_times": {"this_property": ["Our DFT code, r²SCAN single point, 2 runs (5 atoms): 6 s (64 k-points) and 6 s (240 k-points) on 4 vCPUs.", "Our DFT code, r²SCAN single point with band energies, 2 runs (5 atoms, 64 k-points): 5 s (bands at 9 k-points) and 10 s (bands at 78 k-points) on 4 vCPUs.", "Our DFT code, HSE06 single point with band energies (5 atoms, 72 k-points, bands at 5 k-points): 83 s on 16 vCPUs (Intel Xeon).", "Our DFT code, r²SCAN single point with band energies (5 atoms, 135 k-points, bands at 4 k-points): 10 s on 4 vCPUs (Intel Xeon).", "Our DFT code, r²SCAN DFPT Γ-point phonons, permittivity and Born charges with their ground state (5 atoms, 96 k-points, further k-points of its own for the field's response): 27 s on 16 vCPUs (Intel Xeon).", "pydefect, finite-size charge corrections, 9 runs: 2 to 3 s each on 4 vCPUs (AMD EPYC), summing to 25 s.", "Its runs, timed or not, include those on the perfect crystal, and any on an element, but not those behind its hull of competing phases."]}}